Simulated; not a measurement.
{"material": "amorphous Ta₉₂Nb₈ oxide", "nominal_atomic_percent": {"Nb": 2.29, "O": 71.43, "Ta": 26.29}, "how_its_cells_were_made": "The learned potential PET-MAD-S 1.6 cooled 6 melts of about 98 atoms (starting temperature 4200 to 4500 K) at 93 to 98 K/ps, with its pressure corrected to DFT's, to 45% of their starting temperature, and then to 300 K in a few ps. VASP, in r²SCAN+rVV10 without spin, then relaxed each glass's atoms and volume at 0 K. Springs kept the hot anions from pairing. So fast a quench leaves more disorder than a real glass has, and the composition may really crystallise or unmix.", "cell": "Number 1 of 6. One cell's values scatter about the glass's.", "atoms_in_the_cell": {"Nb": 2, "O": 70, "Ta": 26}, "structure": {"method": "A learned potential's quench, last relaxed in r²SCAN+rVV10 by our DFT code.", "cubic_cell_side_angstrom": 11.091, "positions_angstrom": {"Nb": [[4.55, 1.3, 8.45], [1.49, 4.78, 1.16]], "O": [[3.84, 9.22, 0.73], [10.15, 3.75, 5.02], [6.39, 0.26, 8.2], [7.17, 7.56, 4.69], [1.85, 6.49, 7.75], [2.02, 5.9, 10.81], [4.05, 0.12, 7.04], [4.33, 6.52, 6.37], [10.03, 1.81, 7.66], [10.83, 7.53, 2.73], [6.39, 8.99, 2.76], [10.91, 7.83, 5.59], [7.37, 2.53, 5.92], [0.77, 3.88, 3.04], [4.24, 4.72, 4.71], [10.28, 10.71, 9.68], [2.6, 1.18, 1.77], [5.6, 7.26, 0.89], [1.83, 10.65, 8.74], [3.1, 2.58, 4.02], [10.79, 5.52, 9.21], [6.07, 8.78, 9.63], [4.13, 10.2, 3.31], [7.93, 9.21, 6.43], [9.21, 8.92, 0.85], [3.24, 0.45, 4.87], [9.57, 1.32, 4.99], [9.08, 6.75, 7.37], [8.08, 6.24, 1.88], [0.66, 1.73, 9.81], [2.93, 2.16, 8.08], [1.73, 6.19, 4.67], [10.71, 1.91, 1.51], [1.12, 0.9, 6.44], [6.02, 5.12, 11.01], [9.4, 9.81, 4.47], [1.38, 10.61, 0.28], [8.44, 9.06, 8.79], [10.52, 10.29, 6.94], [2.87, 5.07, 2.34], [6.53, 4.87, 3.73], [7.63, 0.07, 3.14], [5.3, 0.95, 1.68], [7.53, 1.68, 0.42], [5.08, 8.89, 7.21], [5.01, 6.53, 2.98], [0.17, 7.86, 10.95], [2.54, 8.34, 9.4], [1.92, 3.2, 0.37], [1.83, 3.59, 5.87], [10.86, 8.22, 8.56], [5.7, 2.15, 3.76], [8.8, 4.2, 7.54], [6.07, 10.43, 5.25], [6.39, 5.09, 6.13], [4.33, 6.65, 9.08], [10.75, 5.41, 1.08], [2.63, 8.0, 2.86], [8.61, 2.67, 2.89], [7.04, 6.22, 8.84], [6.39, 3.57, 1.57], [0.55, 1.14, 3.81], [4.66, 2.58, 6.37], [2.74, 8.85, 6.26], [4.05, 0.26, 9.94], [1.06, 9.75, 4.3], [5.65, 2.66, 9.38], [4.64, 8.21, 4.56], [8.34, 4.06, 10.11], [8.96, 6.89, 10.45]], "Ta": [[9.18, 2.81, 6.35], [3.4, 7.54, 7.52], [1.1, 7.87, 3.95], [10.88, 10.93, 5.07], [3.95, 1.07, 3.01], [5.82, 6.94, 10.04], [1.02, 6.81, 9.45], [7.44, 9.53, 4.32], [4.17, 9.91, 5.46], [2.41, 4.49, 4.23], [0.31, 0.54, 8.36], [5.88, 3.5, 5.25], [9.78, 8.99, 10.14], [2.81, 9.95, 10.38], [6.34, 5.55, 1.88], [9.75, 8.4, 6.88], [6.82, 3.25, 10.73], [2.74, 1.95, 6.08], [9.71, 7.01, 1.19], [8.87, 5.54, 8.85], [10.42, 2.56, 3.48], [6.71, 9.58, 7.98], [7.05, 1.62, 2.33], [4.58, 8.45, 2.39], [1.08, 1.45, 0.55], [5.65, 6.44, 4.9]]}}, "density": {"method": "The volume that VASP's r²SCAN+rVV10 gave after the learned potential's quench.", "known_error": "It was 4% from the measured density (root mean square) in 45 oxide glasses and dense films.", "g_per_cm3": 7.31}, "thermal_conductivity": {"method": "Calculated by the harmonic theory of Allen and Feldman, in r²SCAN+rVV10 without spin, by our plane-wave PAW DFT code. That relaxed the cell's atoms again at its volume, to 0.003 eV/Å, and found its force constants by perturbation theory, at 500 eV and Γ. They were interpolated to 4×4×4 wavevectors, with the long-ranged forces of the Born charges. A mode's diffusivity sums its couplings to the others by the heat flux, and we gave that sum's delta function a Gaussian's standard deviation of 1.2 meV, which is four spacings of the lower half of the modes. The modes have Bose–Einstein statistics, and the structure is frozen at every temperature. Anharmonicity, the long free paths of sound waves, any electrons' heat and a film's interfaces are left out.", "known_error": "It usually reads low, and it failed its check on films. For about 55 bulk oxide glasses at room temperature, it gave a median 0.8 of the measured value, and 0.65 to 1.1 for eight in ten. About a quarter of those were measured as diffusivities, which we multiplied by our own heat capacities. For 19 oxide and nitride films the median was 0.8 too, but that range was 0.5 to 1.6, and it predicted the changes between one laboratory's films no better than assuming none. In–Zn and In–Ga–Zn oxides read 0.45 to 0.75, and no oxide of Hf or Zr could be checked. Other temperatures are nearly unchecked, and the cold values can be much lower still, as Si₃N₄'s was at 100 K.", "at_300_k_w_per_m_k": 0.664, "along_x_y_and_z_at_300_k_w_per_m_k": [0.66, 0.651, 0.682], "by_temperature_w_per_m_k": {"100 K": 0.352, "150 K": 0.469, "200 K": 0.554, "250 K": 0.617, "300 K": 0.664, "400 K": 0.727, "500 K": 0.765, "600 K": 0.788}}, "dielectric_response": {"method": "Perturbation theory in r²SCAN+rVV10 by our DFT code, on a shifted 2×2×2 mesh, with the ions' part from the harmonic modes at Γ. One soft mode can dominate that part in a cell.", "known_error": "These weren't themselves checked against measurements. In 356 oxide cells both constants were a median 2% above those of a method in VASP, whose static constant erred by about 25% against measured oxides. That one was 1.6 to 1.8 times too high for five of nine films with much La or Zr, and only 0.4 to 0.6 of the four highest measured constants, those of Nb₂O₅, SrTa₂O₆, LaLuO₃ and a bismuth borate.", "electronic_dielectric_constant": 4.36, "static_dielectric_constant": 20.2, "mean_born_charges_e": {"Nb": 6.2, "O": -2.51, "Ta": 6.27}}, "run_times": ["r²SCAN+rVV10 relaxation, perturbation theory with a field and Allen–Feldman sums in our DFT code (98 atoms): 600 s on 16 vCPUs (AMD EPYC)."]}